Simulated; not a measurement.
{"formula": "Zr6Fe2N", "space_group": "P2_1/c", "property": "relaxed structure and formation energy", "method": {"name": "r²SCAN", "program": "dft", "known_error": "On magnetic metals in our tests, it missed measured formation enthalpies by 0.08 eV per atom and volumes by 2% on average. Its competing phases and elements may have used any of our builds. Put on one zero, their energies agreed within 0.13 meV per atom in nine of ten, but about one magnetic run in fifty ended in another state."}, "notes": ["A learned potential took the relaxation's first steps, and DFT finished it. No distortion of lower symmetry was looked for, except any that an order of spins or orbitals brings, so the crystal may be unstable against one.", "The hull is built from a list of measured and predicted phases of these elements, in the same method. Most of those were relaxed by a learned potential and then loosely by DFT, which in a few left the potential's cell as it was.", "In our tests the cohesive energies of 22 transition metals missed by 0.4 eV per atom on average, and a compound carries its elements' errors in proportion.", "The states at the Fermi level are averaged over about 0.1 eV.", "A label such as Zr1 counts that element's sites, in the structure's order.", "Our list of phases has no other structure of this formula, so none was compared.", "r²SCAN can give a metal moments that are too large, or that the real one lacks, and can choose the wrong order."], "values": {"formation_energy_eV_per_atom": -0.428, "energy_above_hull_meV_per_atom": 100, "cohesive_energy_eV_per_atom": 5.79, "band_gap_eV": 0.0, "states_at_fermi_level_per_eV_per_atom": 0.69, "unenhanced_sommerfeld_coefficient_mJ_per_K2_per_mol_of_atoms": 1.62, "density_g_per_cm3": 6.79, "volume_Å3_per_atom": 18.29, "magnetic_order": "antiferromagnetic", "kind_of_order_is_decided_in_this_method": true, "net_moment_μB_per_formula_unit": 0.0, "dimensions_of_bonding": 3, "is_polar": false, "nearest_neighbours_Å": {"Zr–N": 2.24, "Zr–Fe": 2.5}, "neighbours": {"Zr1": "1 N at 2.28 Å, 2 Fe at 2.50 and 2.61 Å and 12 Zr at 3.16 to 3.81 Å [1 more Fe at 3.53 Å]", "Zr2": "1 N at 2.31 Å, 3 Fe (1 at 2.63, 1 at 2.69 and 1 at 3.22 Å) and 11 Zr at 3.21 to 3.75 Å", "Zr3": "1 N at 2.24 Å, 3 Fe (1 at 2.51, 1 at 2.75 and 1 at 2.99 Å) and 10 Zr at 3.16 to 3.43 Å", "Fe": "8 Zr at 2.50 to 3.22 Å", "N": "6 Zr (2 at 2.24, 2 at 2.28 and 2 at 2.31 Å) [NZr₆ octahedron]"}, "shortest_distances_of_other_pairs_Å": {"Fe–Fe": 3.96}, "lowest_mixture_of_other_formulas": [{"formula": "Zr4N", "space_group": "Cmce", "share_of_atoms": 0.556, "formation_energy_eV_per_atom": -0.83, "structure_is_from": "Alexandria"}, {"formula": "ZrFe2", "space_group": "Fd-3m", "share_of_atoms": 0.333, "formation_energy_eV_per_atom": -0.199, "structure_is_from": "the Materials Project"}, {"formula": "Zr", "share_of_atoms": 0.111}], "energy_above_that_mixture_meV_per_atom": 100}, "structure": {"cell": {"a": 5.885, "b": 6.276, "c": 10.554, "beta": 122.37}, "sites": [["Zr", "4e", 0.1161, 0.0378, 0.2428], ["Zr", "4e", 0.235, 0.6838, 0.0594], ["Zr", "4e", 0.3742, 0.1783, 0.0596], ["Fe", "4e", 0.3068, 0.0985, 0.7616], ["N", "2a", 0, 0, 0]], "relaxed_in": "r²SCAN", "before_relaxation": {"source": "a calculated one from the Alexandria database", "space_group": "P2_1/c", "cell": {"a": 5.854, "b": 6.302, "c": 10.536, "beta": 122.08}, "sites": [["Zr", "4e", 0.1135, 0.0397, 0.243], ["Zr", "4e", 0.2357, 0.6812, 0.0615], ["Zr", "4e", 0.379, 0.1767, 0.0614], ["Fe", "4e", 0.3132, 0.1042, 0.7628], ["N", "2a", 0, 0, 0]]}}, "notes_on_the_results": {"notes": ["The formation energy is relative to ω-Zr (lower in r²SCAN than its usual form), ferromagnetic bcc Fe and N₂ molecules.", "The relaxed crystal is itself among the listed phases, one from Alexandria."]}, "run_times": {"relaxation_and_ground_state": ["The learned potential PET-OMat, first guess at the structure, which DFT may not use (18 atoms): 12 s on 4 vCPUs (AMD EPYC).", "r²SCAN single point (18 atoms, 36 k-points, spin-polarised): 24 s on 4 vCPUs (AMD EPYC).", "r²SCAN single point, 27 runs: from 13 s (18 atoms, 140 k-points, light settings) to 2.6 min (36 atoms, 80 k-points, spin-polarised, light settings) on 16 vCPUs, summing to 31 min.", "r²SCAN relaxation, 4 runs (spin-polarised): from 91 s (18 atoms, 120 k-points, 6 steps) to 2.1 min (36 atoms, 60 k-points, 6 steps) on 16 vCPUs (Intel Xeon), summing to 7.1 min.", "r²SCAN single point with band energies (36 atoms, 144 k-points, bands at 136 k-points, spin-polarised): 5.8 min on 16 vCPUs (Intel Xeon).", "Together these used 12 vCPU-hours."]}}